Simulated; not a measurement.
{"formula": "CdZn3S4", "space_group": "P-43m", "property": "point defect", "of": {"defect": "Zn vacancy"}, "method": {"name": "r²SCAN supercell at one k-point, searched from several starting structures in PBEsol, corrected for its size, and set against HSE06's band edges", "program": "VASP 6.6.1, with our DFT code for the band edges and the permittivity, and pydefect 0.10.1 for the correction", "known_error": "This sort of defect wasn't checked systematically, but donors' levels deeper than 0.1 eV were 0.4 eV from measured ones on average, and anion vacancies' 0.6 eV, and localised holes were up to 0.8 eV too deep; formation energies were 0.5 eV off for Schottky and Frenkel pairs, nearly all in halides, and a like calculation of neutral oxygen vacancies was 0.8 eV off."}, "notes": ["At a charge of 0 or above, the vacancy's holes can bond the anions around it in many ways. So further starting structures brought those anions together, or moved one towards the empty site. The most promising new structures, if any, were also relaxed in r²SCAN, and count where it finds them clearly lower. A still lower one isn't ruled out.", "The remaining notes are on the crystal's structure and ground state.", "The gap in r²SCAN is typically 20 to 30% too narrow, by our tests."], "caution": "Some of these results are doubtful; see the notes after them.", "structure": {"cell": {"a": 5.511}, "sites": [["Cd", "1a", 0, 0, 0], ["Zn", "3c", 0, 0.5, 0.5], ["S", "4e", 0.2625, 0.2625, 0.2625]], "relaxed_in": "r²SCAN", "starting_structure": "a calculated one from the Materials Project"}, "values": {"host_band_gap_eV": 2.94, "stable_charges": [2, 0, -1, -2], "transition_levels": [{"charges": "+2/0", "above_valence_band_eV": 0.59, "below_conduction_band_eV": 2.35}, {"charges": "0/-1", "above_valence_band_eV": null, "below_conduction_band_eV": null}, {"charges": "-1/-2", "above_valence_band_eV": 1.22, "below_conduction_band_eV": 1.72, "kind": "hole localised at the defect"}], "formation_energy_with_fermi_level_at_valence_band_top_eV": {"+4": 1.7, "+3": 1.48, "+2": 1.46, "+1": 2.25, "0": 2.63, "-1": 3.23, "-2": 4.44}, "formation_energy_with_fermi_level_in_mid_gap_eV": 1.5, "growth_for_these_energies": {"favours_the_defect": "most", "chemical_potentials_from_elements_at_0_K_eV": {"Zn": -1.96}, "in_equilibrium_with": ["the phases into which the crystal would decompose, in its place", "elemental S", "solid ZnS from the Materials Project"]}, "opposite_growth": {"chemical_potentials_from_elements_at_0_K_eV": {"Zn": -0.34}, "in_equilibrium_with": ["the phases into which the crystal would decompose, in its place", "elemental Cd", "solid CdS from the Materials Project", "solid ZnS from the Materials Project"], "adds_to_formation_energy_eV": 1.62}, "unpaired_electrons": {"+2": 0, "0": 0, "-1": 1, "-2": 0}, "capture_of_a_carrier": {"charge_before": -1, "captures": "electron", "zero_phonon_line_eV": 1.72, "relaxation_energy_eV": 0.45, "mean_phonon_energy_meV": 23, "huang_rhys_factor": 19.9, "classical_barrier_to_nonradiative_capture_eV": 0.91, "emission_peak_if_radiative_eV": 1.28, "emission_width_at_300_K_eV": 0.37}}, "ground_state": {"method": "r²SCAN", "program": "our DFT code", "energy_above_hull_meV_per_atom": 18, "magnetic_order": "none"}, "notes_on_the_results": {"notes": ["Charges from +4 to −2 were calculated, in a supercell of 48 atoms whose images lie 9.5 Å apart. There, at one mean-value k-point, away from Γ, VASP relaxed 40 defect structures with PBEsol, and then, with r²SCAN, the best at each charge that the defect held. A relaxation stops, often at its first step in the second functional, once it is predicted to gain under 4 meV more in the first or 8 meV in the second, and that gain is counted. One that runs out of steps may have up to 50 meV left. The size correction (after Kumagai and Oba) uses a static permittivity of 8.8.", "Aligned by the mean electrostatic potential, HSE06's valence-band top lies 0.44 eV below r²SCAN's, and its conduction-band bottom 0.20 eV above r²SCAN's, whose gap is 2.30 eV with the supercell's settings. Unless it is said below, a deep level stays put while those edges move, so its depth changes by that edge's shift.", "The level (+2/0) takes more than one electron at once (negative U), and there the charge +1 lies 0.20 eV higher. The level (0/−1) isn't settled, since if the localised hole comes out too deep, it comes out too near the valence band. The crossing (0/−2) doesn't depend on that, and lies 0.90 eV above the valence-band top. At the level (−1/−2) the hole is localised on a single S (one with 1 Cd and 2 Zn neighbours). Its energy is taken from the orbital that it empties, in the distorted cell with that orbital filled, since r²SCAN would spread it out, and moves with the valence-band top from r²SCAN to HSE06.", "At a charge of −2, its 4 nearest S (at first 2.35 Å away) move about 0.05 Å inwards. At a charge of 0, its 4 nearest S (at first 2.35 Å away) move by up to 0.6 Å inwards, and two S have formed a bond of 2.11 Å. At a charge of +2, one S atom nearby moves 2.7 Å, into the empty site, and then has 2 S at 2.11 Å. At a charge of −1 the defect has the localised hole. 63% of its orbital is on one S, with 6% on another S nearby. The first S's 2 bonds to Zn, of 2.27 Å, lengthen by 0.08 Å, and its bond to Cd, of 2.45 Å, lengthens by 0.08 Å. The S moves 0.30 Å relative to those neighbours.", "At a charge of +4 it or the atoms near it can rearrange, but the best such structure that was found misses being stable by 0.24 eV where it comes nearest: one S atom nearby moves 2.1 Å, into the empty site, and then has 2 S at 1.97 to 2.11 Å, while one other S atom moves 2.0 Å towards the site, and 4 atoms have between them formed 3 S–S bonds of 1.97 to 2.13 Å.", "These energies put the crystal 18 meV per atom above its competing phases of other formulas, which is within the functional's error, so it is taken as level with them, which narrows the chemical potentials' range or fixes them.", "At a charge of −1 the defect can capture an electron from the conduction-band bottom, which frees 1.72 eV. The atoms then move, by 3.8 amu^½ Å in mass-weighted distance, and give 0.45 eV to phonons, so the emission peaks at 1.28 eV. Of that relaxation, 0.14 eV is the correction for the cell's size, mostly for the ions' polarisation beyond it. The motion and its forces are only those within the cell. By the forces that set off that motion, the phonons' mean energy is 23 meV, and so the Huang–Rhys factor is 20. That makes the band 0.24 eV wide at half its height in the cold, and 0.37 eV at 300 K. The two states' parabolas cross 0.91 eV up, which is the classical barrier to capture without light. Any error in HSE06's gap passes into these energies. Stiff modes rule the phonons' mean energy, so the Huang–Rhys factor is a lower bound. In our tests in GaN, this method's emission peaks were 0.15 to 0.9 eV too low.", "These numbers aren't settled, and are only for information. Counted from the valence-band top, the runs put the level (0/−1) at 0.59 eV.", "With the Fermi level less than 0.72 eV below the conduction-band bottom its energy is below zero, so it would form until it had pushed the Fermi level back.", "The size correction reaches 2.4 eV, so the energy at a charge of +4 is less sure. Only the nearest neighbours are listed, so longer bonds may be left out. HSE06 often makes so wide a gap too narrow, by a few tenths of an eV or, in the widest, by over 2 eV, so levels may lie further from one edge or both than is given, and one just inside the true gap may be missed. The edges' error also passes into the formation energies of charged states, and of those with a shallow or localised carrier."]}, "run_times": {"this_property": ["Our DFT code, r²SCAN single point (8 atoms, 54 k-points): 9 s on 4 vCPUs (Intel Xeon).", "Our DFT code, HSE06 single point with band energies (8 atoms, 54 k-points, bands at 1 k-point): 18 s on 16 vCPUs (AMD EPYC).", "Our DFT code, r²SCAN single point with band energies (8 atoms, 108 k-points, bands at 4 k-points): 9 s on 4 vCPUs (AMD EPYC).", "Our DFT code, r²SCAN DFPT Γ-point phonons, permittivity and Born charges with their ground state (8 atoms, 5×5×5 k-mesh, further k-points of its own for the field's response): 16 s on 16 vCPUs (AMD EPYC).", "pydefect, finite-size charge corrections, 51 runs: 2 to 4 s each on 4 vCPUs, summing to 2.0 min.", "Its runs, timed or not, include those on the perfect crystal, and any on an element, but not those behind its hull of competing phases."]}}